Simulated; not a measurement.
{"material": "LaNi₃ on α-Ga₂O₃(0001)", "family": "contacts to zinc oxide and gallium oxide", "design": {"semiconductor": "alpha-Ga2O3", "face": "(0001)", "contact": "LaNi3"}, "name": "LaNi₃ on α-Ga₂O₃(0001)", "semiconductor": "alpha-Ga2O3", "semiconductor_face": "(0001)", "contact": "LaNi3", "contact_structure": "relaxed from COD 1539220", "contact_space_group": "R-3m", "spin": "none, so any magnetic order is left out", "terminating_element": null, "segregated_element": null, "method": "Periodic cells of alternating semiconductor and contact, each with two interfaces and its own orientation of the contact, which takes the strain. The learned potential PET-MAD chose each cell's endings and arrangement. Our DFT code then relaxed all but the semiconductor's middle in r²SCAN (PAW, 480 eV). A barrier joins r²SCAN's Fermi level to the bulk's HSE06 band edges through the electrostatic potential in that middle, with spin–orbit coupling in the valence edge. It and the interface energy are means of the cell's two interfaces. The interface energy is against the bulk semiconductor and the strained contact, whose strain energy is the learned potential's, at the chemical potentials given, which are in the middle of any range that is left free, and against the pure element for any added atoms. That with no reservoir has each cell at the potentials that favour it least, of those that the two crystals allow. A relaxation has settled once its forces are under 0.12 eV/Å and the next step promises under 0.03 eV, or once they are under 0.35 eV/Å and two steps have gained under 0.03 eV.", "check_against_measurements": {"summary": "This method failed its comparison with measurements on such contacts. Against published electron barriers of 28 contacts on ZnO and β-Ga₂O₃, it was 0.57 eV off (root mean square), and 0.28 eV too low on average. The difference between two contacts was 0.75 eV off, which is worse than the 0.25 eV of predicting none, as it makes barriers vary with the metal far more than measured ones do. Compounds and interface energies are unchecked. That comparison came before the search was made to favour stoichiometric faces, and a rerun of most of its cases was still worse than predicting none. The calculated gaps of ZnO and β-Ga₂O₃ are only 2.50 and 4.19 eV, against a measured 3.35 (as quoted in Allen's thesis, University of Canterbury, 2008) and 4.88 (as quoted by Mock et al., Physical Review B 96, 245205, 2017), so hole barriers are probably too low. So these values are this method's, and aren't known to be a real contact's.", "properties": {}}, "notes": ["every interface is clean and at 0 K; the search lets the outer 3 to 4 Å of each crystal mix, which for a reactive metal can take up most or all of the contact, as that may be only 11 Å thick", "the search is short and can miss the lowest arrangement, and the barriers have no image lowering or band bending", "the k-mesh is shifted to leave out the zone's centre, so states at a band's very edge aren't sampled; a negative barrier means that the Fermi level lies in the band, and its size is rough", "VASP supplied the band edges' small steps from the k-mesh to the true extrema, and the spin–orbit shift", "in choosing the cells, any more or less O than a stoichiometric face has was priced at whichever end of the semiconductor's range of chemical potentials favours it least"], "caution": "Some of these results are doubtful; see the notes after them.", "electron_barrier_eV": 0.39, "hole_barrier_eV": 4.23, "hse06_band_gap_eV": 4.62, "interface_energy_J_per_m2": -2.72, "interface_energy_with_no_reservoir_J_per_m2": -1.27, "values_are": "means over the cells", "cells_without_a_result": 0, "barrier_standard_error_eV": 0.6, "barrier_standard_error_is": "from the difference between a cell's two interfaces", "chemical_potentials_against_the_elements_eV": {"Ga": -2.59, "O": -1.72, "La": -0.52, "Ni": -0.17}, "cells": [{"contact_face": "(0001)", "contact_strains_percent": [-0.5, -0.5], "area_angstrom2": 43.0, "formula": "Ga37La16Ni38O59", "electron_barrier_eV": 0.39, "hole_barrier_eV": 4.23, "interface_energy_J_per_m2": -2.72, "rough_electron_barriers_at_the_semiconductors_upper_and_lower_faces_from_the_field_in_its_middle_eV": [0.99, -0.2], "k_mesh": [6, 4, 1], "largest_force_eV_per_angstrom": 0.094, "relaxation_settled": true, "thickest_mixed_layer_angstrom": 2.8, "contact_atoms": 54, "contact_atoms_over_3.6_angstrom_from_the_semiconductors": 37, "structure_from_the_learned_potential": {"lattice_angstrom": [[4.984, 0.0, 0.0], [0.0, 8.633, 0.0], [-0.169, 3.123, 42.511]], "species": ["Ni", "Ni", "Ni", "Ni", "Ni", "Ni", "Ni", "Ni", "La", "Ga", "La", "O", "O", "O", "La", "O", "La", "Ga", "Ga", "O", "O", "O", "O", "O", "O", "Ga", "Ga", "Ga", "Ga", "O", "O", "O", "O", "O", "O", "Ga", "Ga", "Ga", "Ga", "O", "O", "O", "O", "O", "O", "Ga", "Ga", "Ga", "Ga", "O", "O", "O", "O", "O", "O", "Ga", "Ga", "Ga", "Ga", "O", "O", "O", "O", "O", "O", "Ga", "Ga", "Ga", "Ga", "O", "O", "O", "O", "O", "O", "Ga", "Ga", "Ga", "Ga", "O", "O", "O", "O", "O", "O", "Ga", "Ga", "Ga", "Ga", "O", "O", "O", "O", "O", "O", "Ga", "Ga", "Ga", "Ga", "O", "O", "O", "O", "O", "O", "Ga", "Ga", "La", "La", "O", "Ni", "Ni", "La", "La", "Ni", "Ni", "Ni", "Ni", "Ni", "Ni", "Ni", "Ni", "La", "La", "Ni", "Ni", "Ni", "Ni", "Ni", "Ni", "Ni", "Ni", "La", "La", "Ni", "Ni", "La", "La", "Ni", "Ni", "Ni", "Ni", "Ni", "Ni", "Ni", "Ni", "La", "La", "Ni", "Ni"], "cartesian_positions_angstrom": [[0.046, 6.92, -16.087], [2.547, 2.596, -15.983], [1.288, 0.351, -15.974], [3.787, 0.351, -15.957], [1.282, 4.746, -15.911], [3.804, 4.742, -15.911], [2.518, 1.056, -14.182], [0.055, 5.881, -14.053], [2.551, 6.484, -13.922], [0.076, 8.396, -13.884], [0.073, 2.853, -13.493], [2.54, 2.452, -12.951], [0.017, 0.67, -12.164], [0.048, 3.583, -11.294], [2.639, 0.974, -11.26], [2.55, 6.909, -11.278], [0.032, 5.892, -11.019], [0.028, 2.964, -9.544], [2.512, 7.095, -9.375], [4.086, 1.407, -9.144], [1.799, 2.758, -9.071], [1.696, 0.074, -9.058], [4.302, 7.152, -9.027], [1.503, 5.638, -8.985], [4.152, 4.512, -8.96], [0.015, 0.046, -8.109], [2.489, 4.261, -8.078], [2.5, 1.443, -7.706], [4.979, 5.739, -7.569], [3.454, 0.01, -6.818], [0.775, 1.326, -6.801], [3.268, 2.968, -6.787], [0.77, 7.311, -6.773], [3.239, 5.658, -6.757], [0.972, 4.292, -6.748], [-0.003, 2.858, -5.891], [2.495, 7.213, -5.884], [4.992, -0.004, -5.307], [2.484, 4.321, -5.281], [1.744, 8.513, -4.521], [4.226, 1.56, -4.523], [1.514, 2.868, -4.511], [4.226, 4.189, -4.516], [1.728, 5.89, -4.505], [4.009, 7.195, -4.522], [2.492, 1.439, -3.657], [0.0, 5.755, -3.657], [0.0, 2.878, -3.064], [2.492, 7.194, -3.064], [0.757, 4.445, -2.24], [3.249, 2.75, -2.24], [0.979, 1.439, -2.24], [3.249, 0.128, -2.24], [0.757, 7.066, -2.24], [3.471, 5.755, -2.24], [2.492, 4.316, -1.417], [0.0, 0.0, -1.417], [2.492, 1.439, -0.823], [0.0, 5.755, -0.823], [4.228, 1.311, 0.0], [1.736, 3.006, 0.0], [4.005, 4.316, 0.0], [1.736, 5.627, 0.0], [4.228, 7.322, 0.0], [1.513, 8.633, 0.0], [0.0, 2.878, 0.823], [2.492, 7.194, 0.823], [2.492, 4.316, 1.417], [4.984, 8.633, 1.417], [3.249, 5.884, 2.24], [0.757, 4.188, 2.24], [3.471, 2.878, 2.24], [0.757, 1.567, 2.24], [3.249, 8.505, 2.24], [0.979, 7.194, 2.24], [0.0, 5.755, 3.064], [2.492, 1.439, 3.064], [0.0, 2.878, 3.657], [2.492, 7.194, 3.657], [1.737, 2.742, 4.504], [4.229, 4.441, 4.497], [1.508, 5.762, 4.495], [4.224, 7.067, 4.499], [1.739, 0.13, 4.512], [4.011, 1.439, 4.511], [2.492, 4.322, 5.283], [4.984, 8.627, 5.297], [0.0, 5.756, 5.892], [2.491, 1.44, 5.903], [3.253, 5.638, 6.726], [0.99, 4.305, 6.726], [0.752, 7.325, 6.75], [3.264, 2.986, 6.766], [3.451, 8.635, 6.774], [0.76, 1.325, 6.789], [2.482, 7.187, 7.584], [0.017, 2.892, 7.593], [2.504, 4.291, 8.084], [4.964, 0.02, 8.116], [4.247, 4.235, 8.911], [1.765, 5.84, 8.935], [4.021, 7.224, 9.001], [1.644, 8.481, 9.064], [1.543, 2.921, 9.064], [4.198, 1.517, 9.081], [0.04, 5.794, 9.666], [2.418, 1.399, 9.821], [4.811, 2.995, 10.898], [2.484, 7.037, 10.94], [3.309, 4.841, 11.311], [4.889, 5.76, 12.172], [2.4, 1.368, 12.249], [4.921, 8.614, 12.864], [2.292, 4.229, 13.178], [1.106, 6.477, 14.277], [2.396, 8.579, 14.319], [3.636, 2.062, 14.344], [1.097, 2.042, 14.343], [3.637, 6.48, 14.351], [4.814, 4.275, 14.402], [4.876, 2.819, 16.337], [2.331, 7.117, 16.31], [2.387, 4.268, 16.416], [4.851, 8.584, 16.325], [2.364, 1.394, 16.356], [4.898, 5.738, 16.358], [4.868, 4.268, 18.342], [2.37, 8.575, 18.323], [3.621, 2.112, 18.34], [1.131, 6.429, 18.352], [1.122, 2.113, 18.344], [3.61, 6.429, 18.333], [2.375, 4.275, 19.789], [4.863, 8.578, 19.743], [4.864, 2.831, 20.47], [2.373, 7.146, 20.478], [2.371, 1.379, 21.228], [4.864, 5.717, 21.277], [1.125, 3.553, 22.591], [3.609, 7.858, 22.618], [3.611, 3.553, 22.589], [1.13, 7.859, 22.62], [4.862, 1.392, 22.602], [2.371, 5.72, 22.642], [2.376, 4.244, 24.568], [4.862, 8.556, 24.559], [4.866, 5.706, 24.841], [2.368, 1.377, 24.706], [4.856, 2.888, 24.533], [2.374, 7.171, 24.616]]}, "structure_relaxed_in_r2scan": {"lattice_angstrom": [[4.984, 0.0, 0.0], [0.0, 8.633, 0.0], [-0.17, 3.142, 42.6]], "species": ["Ni", "Ni", "Ni", "Ni", "Ni", "Ni", "Ni", "Ni", "La", "Ga", "La", "O", "O", "O", "La", "O", "La", "Ga", "Ga", "O", "O", "O", "O", "O", "O", "Ga", "Ga", "Ga", "Ga", "O", "O", "O", "O", "O", "O", "Ga", "Ga", "Ga", "Ga", "O", "O", "O", "O", "O", "O", "Ga", "Ga", "Ga", "Ga", "O", "O", "O", "O", "O", "O", "Ga", "Ga", "Ga", "Ga", "O", "O", "O", "O", "O", "O", "Ga", "Ga", "Ga", "Ga", "O", "O", "O", "O", "O", "O", "Ga", "Ga", "Ga", "Ga", "O", "O", "O", "O", "O", "O", "Ga", "Ga", "Ga", "Ga", "O", "O", "O", "O", "O", "O", "Ga", "Ga", "Ga", "Ga", "O", "O", "O", "O", "O", "O", "Ga", "Ga", "La", "La", "O", "Ni", "Ni", "La", "La", "Ni", "Ni", "Ni", "Ni", "Ni", "Ni", "Ni", "Ni", "La", "La", "Ni", "Ni", "Ni", "Ni", "Ni", "Ni", "Ni", "Ni", "La", "La", "Ni", "Ni", "La", "La", "Ni", "Ni", "Ni", "Ni", "Ni", "Ni", "Ni", "Ni", "La", "La", "Ni", "Ni"], "cartesian_positions_angstrom": [[0.052, 6.885, -16.125], [2.551, 2.574, -16.027], [1.291, 0.328, -15.992], [3.8, 0.334, -15.972], [1.286, 4.699, -15.954], [3.812, 4.697, -15.952], [2.519, 1.036, -14.202], [0.057, 5.876, -14.08], [2.552, 6.471, -13.998], [0.078, 8.381, -13.854], [0.079, 2.845, -13.521], [2.538, 2.441, -12.919], [0.017, 0.654, -12.091], [0.055, 3.596, -11.268], [2.65, 0.965, -11.302], [2.537, 6.903, -11.261], [0.039, 5.897, -11.07], [0.021, 2.963, -9.548], [2.51, 7.095, -9.387], [4.08, 1.422, -9.074], [1.774, 2.767, -9.002], [1.707, 0.068, -9.0], [4.287, 7.141, -8.975], [1.506, 5.652, -8.934], [4.152, 4.492, -8.906], [0.017, 0.043, -8.098], [2.484, 4.265, -8.057], [2.502, 1.441, -7.716], [4.975, 5.745, -7.592], [3.46, 0.023, -6.766], [0.781, 1.315, -6.754], [3.253, 2.964, -6.733], [0.76, 7.307, -6.724], [3.249, 5.655, -6.708], [0.966, 4.31, -6.702], [-0.002, 2.86, -5.891], [2.496, 7.215, -5.884], [4.99, -0.004, -5.309], [2.486, 4.322, -5.283], [1.737, 8.511, -4.494], [4.231, 1.557, -4.495], [1.516, 2.875, -4.482], [4.221, 4.188, -4.485], [1.732, 5.886, -4.475], [4.01, 7.203, -4.489], [2.492, 1.439, -3.657], [0.0, 5.755, -3.657], [0.0, 2.878, -3.064], [2.492, 7.194, -3.064], [0.757, 4.445, -2.24], [3.249, 2.75, -2.24], [0.979, 1.439, -2.24], [3.249, 0.128, -2.24], [0.757, 7.066, -2.24], [3.471, 5.755, -2.24], [2.492, 4.316, -1.417], [0.0, 0.0, -1.417], [2.492, 1.439, -0.823], [0.0, 5.755, -0.823], [4.228, 1.311, 0.0], [1.736, 3.006, 0.0], [4.005, 4.316, 0.0], [1.736, 5.627, 0.0], [4.228, 7.322, 0.0], [1.513, 8.633, 0.0], [0.0, 2.878, 0.823], [2.492, 7.194, 0.823], [2.492, 4.316, 1.417], [4.984, 8.633, 1.417], [3.249, 5.884, 2.24], [0.757, 4.188, 2.24], [3.471, 2.878, 2.24], [0.757, 1.567, 2.24], [3.249, 8.505, 2.24], [0.979, 7.194, 2.24], [0.0, 5.755, 3.064], [2.492, 1.439, 3.064], [0.0, 2.878, 3.657], [2.492, 7.194, 3.657], [1.742, 2.749, 4.47], [4.223, 4.443, 4.464], [1.509, 5.756, 4.464], [4.227, 7.072, 4.464], [1.732, 0.132, 4.476], [4.01, 1.434, 4.476], [2.493, 4.324, 5.289], [4.982, 8.628, 5.299], [0.0, 5.754, 5.898], [2.488, 1.443, 5.902], [3.243, 5.647, 6.684], [0.985, 4.293, 6.688], [0.755, 7.33, 6.706], [3.269, 2.994, 6.723], [3.448, 8.632, 6.73], [0.748, 1.329, 6.739], [2.477, 7.195, 7.594], [0.014, 2.887, 7.61], [2.5, 4.289, 8.075], [4.956, 0.03, 8.103], [4.245, 4.251, 8.865], [1.754, 5.844, 8.875], [4.012, 7.233, 8.957], [1.647, 8.485, 9.007], [1.538, 2.902, 9.007], [4.185, 1.537, 9.025], [0.043, 5.807, 9.662], [2.405, 1.386, 9.818], [4.784, 3.028, 10.891], [2.494, 6.99, 10.946], [3.218, 4.768, 11.28], [4.866, 5.763, 12.171], [2.412, 1.334, 12.233], [4.94, 8.614, 12.807], [2.276, 4.219, 13.199], [1.113, 6.489, 14.285], [2.416, 8.572, 14.29], [3.638, 2.05, 14.322], [1.088, 2.008, 14.325], [3.648, 6.483, 14.324], [4.803, 4.281, 14.371], [4.89, 2.836, 16.313], [2.325, 7.108, 16.305], [2.404, 4.262, 16.442], [4.842, 8.577, 16.321], [2.352, 1.374, 16.352], [4.913, 5.733, 16.36], [4.87, 4.259, 18.35], [2.379, 8.571, 18.332], [3.626, 2.106, 18.333], [1.144, 6.424, 18.362], [1.126, 2.106, 18.34], [3.619, 6.424, 18.343], [2.377, 4.268, 19.819], [4.873, 8.564, 19.759], [4.868, 2.818, 20.471], [2.38, 7.138, 20.5], [2.377, 1.372, 21.247], [4.87, 5.71, 21.324], [1.127, 3.537, 22.617], [3.617, 7.847, 22.646], [3.622, 3.537, 22.611], [1.138, 7.848, 22.648], [4.868, 1.385, 22.631], [2.376, 5.703, 22.706], [2.381, 4.181, 24.607], [4.868, 8.555, 24.583], [4.87, 5.712, 24.931], [2.374, 1.369, 24.762], [4.861, 2.934, 24.571], [2.379, 7.186, 24.65]]}}], "notes_on_the_results": {"notes": ["in cell 1 one or more of the contact's atoms have at least four O neighbours, as in their oxide, which the mixed layer's thickness can miss; the barrier is that of this reacted interface", "in cell 1 the two interfaces together hold much more O than the semiconductor's formula gives, as the search could add and remove atoms; a real contact with less O to draw on could have another barrier", "at electron barriers under 0.27 eV the Fermi level is inside r²SCAN's own conduction band, whose electrons may hold the barrier up", "in its cell the two crystals have mixed, so the interface isn't abrupt: the barrier there is that of the mixed layer found, and not of the contact's own crystal and face, and the interface energy includes the heat of that reaction, as far as this thin cell and short search let it go", "the search could add or remove atoms at the chemical potentials given, as if from a reservoir, and the interface energy includes what that gained; had the two crystals been their only source, with pure elements left over, the same cells would give −1.27 J/m², or less if those elements reacted in turn"]}, "run_times": ["structure search with the learned potential PET-MAD, 4 runs (149 to 151 atoms): 561 to 847 s each on 16 vCPUs (AMD EPYC, Intel Xeon).", "r²SCAN relaxation in our DFT code (150 atoms): 426 s on 16 vCPUs (AMD EPYC).", "r²SCAN single point in our DFT code (150 atoms): 2,538 s on 16 vCPUs (Intel Xeon)."]}